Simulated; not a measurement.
{"fragment": "CF3C(O)CO", "formula": "C3O2F3", "face": "Ir(100)", "about": "Part of a network of reactions for the thermal atomic layer deposition of Ir on itself. The slab was cut from the crystal at rev-vdW-DF2's lattice (a = 3.859 Å), and is 7.7 Å thick, with its lowest 60% of atoms held. In rev-vdW-DF2 its surface energy is 22% above that of the lowest face that was tried, (111). In rev-vdW-DF2's tests of this slab with Cl, CO and an adatom, a finer k-mesh than the energies' moved an energy of adsorption by up to 0.009 eV (0.5%), a wider cell (where the site was the same) by 0.02 eV (0.9%), and more held layers by 0.06 eV (3.3%), where the percentages are of those energies' mean size. This face is as it was cut. A real clean Ir(100) takes on a denser, nearly hexagonal top layer, which many adsorbates undo, and which wasn't calculated.", "method": "Plane-wave PAW DFT. rev-vdW-DF2 made the structures and vibrations, from starts that learned potentials proposed, and r²SCAN+rVV10, optB88-vdW and RPBE are single points on those structures. optB88-vdW is close kin to rev-vdW-DF2, so their agreement shows little, and RPBE has no dispersion, so it binds large fragments too weakly. A star marks what is adsorbed. Each fragment is alone in its cell on a clean face, where a film that grows is crowded and rough. Energies are electronic, with no zero-point energy unless they say so. The slab is Ir80, with its lowest 48 atoms held, in a cell of 1.19 nm² by 25 Å, with a dipole correction. Its k-mesh is 2×2 shifted for structures and 3×3 shifted for energies, which are extrapolated from a Gaussian smearing of 0.2 eV. Each energy had a search for lower electronic states. rev-vdW-DF2's also tested for a magnet, and the other methods have spin only where it found one. Free molecules and solids were relaxed in rev-vdW-DF2 too, in cells and meshes of their own, and each method has one cutoff for them and the slab. Atoms count as bonded within 1.22 times the sum of their covalent radii plus 0.1 Å, and hollows of different stacking aren't told apart. Wavenumbers are with the slab held still, so by the reduced mass the stretch of a bond to one of its atoms is too low, by up to about half where that atom is much the lighter.", "search": "The learned potential PET-MAD relaxed 112 starts, which were made by docking it at random sites. It then tried 96 changes to the lowest. Another learned potential relaxed 144 more starts. DFT relaxed 5 of the proposed structures.", "known_errors": ["Against 9 binding energies of H, O and small molecules on Ru, Rh and Ir, derived from measurements, the mean absolute error was 0.33 eV (29% of the mean size) in rev-vdW-DF2, 0.49 (43%) in r²SCAN+rVV10, 0.33 (29%) in optB88-vdW and 0.29 (25%) in RPBE. In rev-vdW-DF2, all of them were too strong. RPBE's error is mostly that of NH₃ and two alkanes, which it binds too weakly or not at all. In rev-vdW-DF2, 7 differences between them of over 0.2 eV (0.61 on average) were 25% off, and 100% had the right sign. So rev-vdW-DF2 missed our pass mark (0.2 eV and 25%, with differences under 50% off and 85% right in sign). Trends between faces are barely tested. No measured case had a halogen, a precursor or a large ligand, or was on Mo or a compound.", "A random 75 early fragments were searched again, about three times as hard and from another seed. In rev-vdW-DF2 that found a state over 0.1 eV lower (3% of a mean formation energy) in 6 of them, by at most 0.8 eV. The larger ones among them had had about 50 to 65 starts on PET-MAD, where later ones have 112."], "first_starts_that_became_something_else_on_PET-MAD": {"CF2C(O)CO* + F*": 3, "CFCO* + CO* + 2 F*": 1, "CF3CO* + CO*": 1}, "formation_energy_eV": {"reaction": "2 H2O(g) + 3 CH4(g) + 3 HF(g) → CF3C(O)CO* + 9.5 H2(g)", "rev-vdW-DF2": 5.23, "r²SCAN+rVV10": 5.5, "optB88-vdW": 5.04, "RPBE": 7.24, "range": "2.20 eV, 38% of their mean size (0.46 eV without RPBE)", "signs": "agree"}, "in_rev-vdW-DF2": {"bonded": "C to 1 Ir (×2); O to 2 Ir", "bonds_to_the_slab_Å": {"C2–Ir(s)": [2.03], "C3–Ir(s)": [2.17], "O4–Ir(s)": [2.09, 2.21]}, "own_bonds_Å": {"O1–C2": 1.2, "C2–C3": 1.52, "C3–O4": 1.42, "C3–C5": 1.54, "C5–F6": 1.35, "C5–F7": 1.35, "C5–F8": 1.35}, "bader_charge_e": -0.75, "bader_charges_e": {"O1": -1.02, "C2": 0.88, "C3": 0.39, "O4": -0.91, "C5": 1.78, "F6": -0.63, "F7": -0.61, "F8": -0.63}, "work_function_eV": {"clean": 5.81, "with_it": 6.27}, "d_band_centre_of_the_bonded_atoms_when_clean_eV": -2.02, "largest_move_of_a_slab_atom_Å": 0.11, "wavenumbers_cm-1": "42 60 70 80 148 183 220 260 314 388 409 456 509 530 609 631 715 752 943 965 1094 1115 1179 1697", "poses_and_their_eV_above_it_on_the_structures_mesh": [["C to 1 Ir (×2); O to 2 Ir", 0.0], ["C to 1 Ir (×2); O to 1 Ir", 0.04], ["O to 1 Ir (×2); C to 2 Ir; C to 1 Ir", 0.19], ["O to 2 Ir; C to 2 Ir", 0.34]], "structure_Å": "O1 0.00 0.00 2.90; C2 -0.43 0.60 1.95; C3 -1.67 1.47 1.87; O4 -1.33 2.82 1.60; C5 -2.55 1.44 3.14; F6 -3.66 2.20 3.00; F7 -1.86 1.91 4.20; F8 -2.94 0.17 3.40; Ir(s) 0.21 0.47 0.02; Ir(s) -2.53 0.55 0.10; Ir(s) -2.64 3.27 0.04; Ir(s) 0.22 3.23 0.07"}, "run_times": ["a search for a fragment's poses with the learned potential PET-MAD (88 atoms): 949 s on 16 vCPUs (AMD EPYC).", "relaxations with a learned potential, and not DFT (88 atoms): 37 s on one shared H100.", "rev-vdW-DF2 relaxation of a slab, 6 runs (80 to 88 atoms): 58 to 644 s each on 16 vCPUs (AMD EPYC, Intel Xeon).", "rev-vdW-DF2 single point on a slab, with a search for lower electronic states, 4 runs (80 to 88 atoms): 29 to 641 s each on 16 vCPUs (AMD EPYC, Intel Xeon).", "r²SCAN+rVV10 single point on a slab, with a search for lower electronic states, 2 runs (80 to 88 atoms): 193 to 322 s each on 16 vCPUs (AMD EPYC).", "optB88-vdW single point on a slab, with a search for lower electronic states, 2 runs (80 to 88 atoms): 49 to 95 s each on 16 vCPUs (AMD EPYC).", "RPBE single point on a slab, with a search for lower electronic states, 2 runs (80 to 88 atoms): 56 to 86 s each on 16 vCPUs (AMD EPYC).", "rev-vdW-DF2 force constants of an adsorbate by finite differences in the DFT code, 2 runs (88 atoms): 430 to 1,015 s each on 16 vCPUs (AMD EPYC, Intel Xeon)."]}